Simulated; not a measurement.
{"formula": "Mg4Se3S", "space_group": "Pmn2_1", "property": "point defect", "of": {"defect": "Al on Mg's site", "site": ["Mg", "2a", 0, 0.8302, 0.4823]}, "method": {"name": "HSE06 supercell at one k-point, with the atoms held where r²SCAN+rVV10 left them after a search in PBEsol, and corrected for its size", "program": "VASP 6.6.1, with our DFT code for the band gap and the permittivities, and pydefect 0.10.1 for the correction", "known_error": "Twenty donors' levels were 0.13 eV from measured ones on average, but the eight deeper than 0.1 eV were 0.3 off and the worst 1.2."}, "notes": ["Only the nearest neighbours are listed, so longer bonds may be left out.", "The remaining notes are on the crystal's structure and ground state.", "The gap in r²SCAN+rVV10 is typically 20 to 30% too narrow, by our tests."], "caution": "Some of these results are doubtful; see the notes after them.", "values": {"host_band_gap_eV": 3.86, "stable_charges": [1, -1], "further_charges_may_be_stable": true, "transition_levels": [{"charges": "+1/-1", "above_valence_band_eV": 3.76, "below_conduction_band_eV": 0.1}]}, "structure": {"cell": {"a": 8.323, "b": 7.207, "c": 6.699}, "sites": [["Mg", "2a", 0, 0.1541, 0], ["Mg", "2a", 0, 0.8302, 0.4823], ["Mg", "4b", 0.2429, 0.6712, 0.0006], ["Se", "2a", 0, 0.163, 0.6161], ["Se", "4b", 0.2492, 0.3322, 0.1167], ["S", "2a", 0, 0.8316, 0.1162]], "relaxed_in": "r²SCAN+rVV10", "starting_structure": "a calculated one from the Alexandria database"}, "ground_state": {"method": "r²SCAN+rVV10", "program": "our DFT code", "energy_above_hull_meV_per_atom": 29, "magnetic_order": "none"}, "notes_on_the_results": {"notes": ["Charges from +1 to −1 were calculated, in a supercell of 48 atoms whose images lie 9.8 Å apart. There, at one mean-value k-point, away from Γ, VASP relaxed eleven defect structures with PBEsol, and then, with r²SCAN+rVV10, the best at each charge that the defect held. A relaxation stops, often at its first step in the second functional, once it is predicted to gain under 4 meV more in the first or 8 meV in the second, and that gain is counted. One that runs out of steps may have up to 50 meV left. The size correction (after Kumagai and Oba) uses a static permittivity of 6.4 to 7.0 by axis. Of three sites it is on the one that is lowest at a charge of +1, by 0.05 and 0.08 eV in PBEsol. Its other charges were started only there, and on another site its levels may differ.", "VASP then ran HSE06 on four of the defect's structures and on the perfect cell, with the atoms held. Those are the states that were stable in r²SCAN or might become so, and the hybrid hasn't tested any other charge. The valence-band top is the perfect cell's highest level, moved by r²SCAN's step from its k-point to the true top, and the gap of 3.9 eV is HSE06's by our DFT code.", "As the Fermi level rises through the gap, the defect's charge goes from +1 to −1. (+1/−1) lies 3.76 eV above the valence-band top and 0.10 eV below the conduction-band bottom. It takes more than one electron at once, but there the charge 0 lies 0.03 eV higher by a hydrogen-like estimate, so near that a negative U isn't shown.", "Counting from the valence-band top, the study from r²SCAN+rVV10's energies, in the same gap, has (+1/0) at 3.59 eV. That study's energy at a charge of 0 isn't plain r²SCAN's, whose self-interaction tends to spread a carrier. The trapped electron's energy is taken from its orbital, as calculated in the same structure without that carrier. Not all of that study's levels are settled.", "At a charge of +1, it has 1 S at 2.28 Å and 3 Se at 2.42 Å, where Mg had 1 S at 2.45 Å and 3 Se at 2.56 Å. At a charge of −1, it has 1 S at 2.40 Å, 2 Se at 2.55 Å and 2 Mg at 2.85 to 2.88 Å, where Mg had 1 S at 2.45 Å and 3 Se at 2.56 Å (of which 1 Se is now 3.87 Å away), and lies 1.5 Å off the site.", "No starting structure put a second electron into the first one's distortion, so a state with two may lie lower than any here, which would deepen its level or add one.", "A charge of 0 came out stable in r²SCAN, and here its energy is only an estimate, so the level that skips it may be false.", "The level (+1/−1) lies so near the conduction-band bottom that the charge −1 may not be stable. HSE06 often makes so wide a gap too narrow, by a few tenths of an eV or, in the widest, by over 2 eV, so levels may lie further from one edge or both than is given, and one just inside the true gap may be missed.", "The remaining notes are on the crystal's structure and ground state.", "Learned potentials relaxed some other structures of this formula and put them higher, and DFT didn't calculate them, so one may still be lower."]}, "run_times": {"this_property": ["Our DFT code, r²SCAN single point, 2 runs (16 atoms): 16 s (24 k-points) and 39 s (96 k-points) on 4 vCPUs (AMD EPYC).", "Our DFT code, r²SCAN single point with band energies (16 atoms, 24 k-points, bands at 72 k-points): 21 s on 16 vCPUs (AMD EPYC).", "Our DFT code, r²SCAN single point with band energies, 3 runs (16 atoms): from 16 s (24 k-points, bands at 5 k-points) to 25 s (54 k-points, bands at 4 k-points) on 4 vCPUs (AMD EPYC), summing to 60 s.", "Our DFT code, HSE06 single point (16 atoms, 3×3×3 k-mesh): 69 s on 16 vCPUs (AMD EPYC).", "Our DFT code, r²SCAN DFPT Γ-point phonons, permittivity and Born charges with their ground state (16 atoms, 24 k-points, further k-points of its own for the field's response): 83 s on 16 vCPUs (AMD EPYC).", "pydefect, finite-size charge corrections, 18 runs: 2 to 8 s each on 4 vCPUs, summing to 50 s.", "Its runs, timed or not, include those on the perfect crystal, and the semilocal search for the defect's structures."]}}